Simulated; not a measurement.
{"formula": "Na2SrMg(PO4)2", "space_group": "C2/c", "property": "lattice thermal conductivity", "of": {"temperature_K": 600}, "method": {"name": "the phonons' Boltzmann equation with three-phonon, four-phonon and isotope scattering, and wave-like tunnelling between branches, on forces from r²SCAN", "program": "The DFT code, phono3py 4.13 and FourPhonon 1.3, with our own scripts for the force constants", "known_error": "In our tests near 300 K, some in PBEsol, crystals that were too anharmonic for this method or had imaginary modes came out at 0.3 to 4 times the measured value."}, "notes": ["The crystal is taken as perfectly ordered, and any mixing of its elements on one kind of site, as in a solid solution, would usually lower the conductivity, and greatly if their masses differ widely.", "An element's sites are numbered in the order in which the structure lists them.", "Wavevectors q are in the reciprocal axes of the conventional cell.", "The remaining notes are on the crystal's structure and ground state.", "The gap in r²SCAN is typically 20 to 30% too narrow, by our tests."], "caution": "Some of these results are doubtful; see the notes after them.", "structure": {"cell": {"a": 9.068, "b": 5.297, "c": 13.475, "beta": 89.94}, "sites": [["Na", "8f", 0.1674, 0.4767, 0.4111], ["Sr", "4e", 0, 0.9408, 0.25], ["Mg", "4a", 0, 0, 0], ["P", "8f", 0.1672, 0.4798, 0.1328], ["O", "8f", 0.0711, 0.2464, 0.1093], ["O", "8f", 0.1012, 0.2878, 0.5788], ["O", "8f", 0.1726, 0.4674, 0.7437], ["O", "8f", 0.1764, 0.065, 0.909]], "relaxed_in": "r²SCAN", "starting_structure": "a calculated one from the Open Quantum Materials Database"}, "values": {"conductivity_W_per_m_K": null}, "ground_state": {"method": "r²SCAN", "program": "dft", "energy_above_hull_meV_per_atom": 0, "magnetic_order": "none"}, "notes_on_the_results": {"notes": ["The conductivity isn't settled, since the calculation gives its phonons a mean width of 9.6% of their frequencies, which is too wide for the method, whose limit is 8%. That width may be the method's error, since the crystal has stiff bonds, with phonons up to 1175 cm⁻¹, and where such bonds swing, as in a molecular ion, this method can overstate four-phonon scattering. Without four-phonon scattering, whose calculated rates are unsure once they are so high, the mean width would be 4.7%. The fitted force constants give no imaginary phonon.", "The solution itself came to 1.31 W/(m K), as a mean over directions. That and the figures below may be far off, and count as no values. In our tests, crystals that were too anharmonic mostly came out at 0.4 to 0.9 times their measured conductivities, but CuI at 4 times. The force constants were fitted to the forces in 70 randomly displaced supercells, with Born charges found by perturbation theory with r²SCAN.", "By direction, the solution came to 1.35 W/(m K) along a, 1.39 along b and 1.21 along c.", "The heat capacity is 3.17 MJ/(m³ K). In displacements as large as classical thermal motion's, the cubic forces are 20% of the harmonic ones. The strongest bonds set that figure, which says little of a loosely held atom. Over all the modes, most of which carry little heat, the phonons' widths are on average 9.6% of their frequencies, and would be 4.7% without four-phonon scattering. Four-phonon collisions make 33% of the scattering of those that carry the heat.", "Half of the heat is carried by phonons below 77 cm⁻¹, and nine tenths below 389, in a spectrum that reaches 1175 and whose widest gap runs from 604 to 970. Half is carried by free paths of over 1.9 nm, in modes that hold 0.79% of the heat capacity. Half is carried by phonons that are faster than 2.7 km/s, and half by those that live longer than 0.78 ps. These medians follow whichever modes still carry the heat, so more scattering can raise them.", "By frequency, in steps of 200 cm⁻¹ from zero, the shares of the heat are 77, 13, 4, 0, 0 and 5%. By branch, counted from the lowest at each wavevector, the first 6 carry 18, 20, 5, 12, 4 and 1%, and the other 78 together 39%.", "These are the 8 modes with the largest shares of the heat on this mesh of 210 wavevectors, each with its number of equivalent wavevectors, its frequency, speed and lifetime, and their joint share: branch 1 at q = (1/5, 0, 0), ×2, 28 cm⁻¹, 3.8 km/s, 9.2 ps, 4.6%; branch 2 at q = (0, 0, 1/3), ×2, 32 cm⁻¹, 3.8 km/s, 5.3 ps, 3.3%; branch 4 at q = (0, 0, 1/3), ×2, 53 cm⁻¹, 6.3 km/s, 1.8 ps, 3.2%; branch 2 at q = (1/5, 1/7, 0), ×4, 45 cm⁻¹, 3.8 km/s, 3.0 ps, 3.0%; branch 1 at q = (0, 0, 1/3), ×2, 30 cm⁻¹, 3.3 km/s, 5.3 ps, 2.6%; branch 1 at q = (0, 1/7, 0), ×2, 36 cm⁻¹, 3.9 km/s, 3.8 ps, 2.6%; branch 2 at q = (0, 1/7, 0), ×2, 37 cm⁻¹, 3.9 km/s, 3.6 ps, 2.5%; branch 2 at q = (0, 1/7, 1/3), ×4, 48 cm⁻¹, 3.6 km/s, 2.5 ps, 2.4%. The modes nearest Γ also stand for the longer waves that the mesh misses, so their shares, and those of the lowest frequencies, depend on the mesh. The four-phonon rates are sampled at random, so the lifetime and share of a mode that is scattered mostly that way can be far off.", "It would be 30% higher without four-phonon scattering, the same with one isotope of each element, and the same by relaxation times, which treat every collision as resisting the flow. Tunnelling between modes gives 58% of it, or 0.76 W/(m K), which is left out of the shares of the heat above. Our own correction for the longest sound waves, which phono3py's mesh samples poorly, gives 7% of the conductivity. In grains of 100 nm, whose walls scatter every phonon, it is 1.28 W/(m K), or 98% as much. That includes 0.76 W/(m K) of tunnelling, which was calculated again with the walls' scattering added to the modes' widths. Of the heat in those grains, tunnelling aside, half is carried below 79 cm⁻¹ and nine tenths below 403, and the lowest three branches carry 40%. With tunnelling, the conductivity within such a grain is 1.31 W/(m K) along a, 1.35 along b and 1.17 along c. Tunnelling isn't calculated again for the mean values without four-phonon scattering and with one isotope of each element, but is held at 0.76 W/(m K).", "By the fitted force constants, the lowest optical mode at Γ is 52 cm⁻¹, moving the atoms mostly along a, with 61% of its kinetic energy on Sr and 28% on O (13% on O4); and the lowest mode of the waves that double the cell, at q = (0, 0, 1/2), is 42 cm⁻¹, moving the atoms mostly along a, with 41% of its kinetic energy on Sr, 29% on O (10% on O4), 14% on P and 11% on Na. A mode can be low because its atoms are heavy, so these shares needn't show which atom is held most loosely.", "At 600 K its phonons are strongly damped. Heat then also shifts their frequencies, which is left out, and can change the value by a third or more. The widths and the four-phonon share may be too high, and the conductivity too low, since the crystal has stiff bonds, with phonons up to 1175 cm⁻¹, and where such bonds swing, as in a molecular ion, this method can overstate four-phonon scattering.", "A separate calculation of its harmonic spectrum, by frozen waves, found no imaginary mode at its own wavevectors."]}, "run_times": {"this_property": ["Drawing of randomly displaced supercells: 2 s on 4 vCPUs (AMD EPYC).", "r²SCAN single point, 68 runs: from 7 s (84 atoms, 4 k-points) to 38 s (140 atoms, 2×2×2 k-mesh) on 16 vCPUs (AMD EPYC), summing to 16 min.", "r²SCAN single point, 6 runs (84 atoms, 3 k-points): 22 to 24 s each on 4 vCPUs (AMD EPYC), summing to 2.3 min.", "r²SCAN DFPT permittivity and Born charges with their ground state (28 atoms, 32 k-points, further k-points of its own for the field's response): 20 s on 16 vCPUs (AMD EPYC).", "phono3py and FourPhonon, phonon Boltzmann transport with three-phonon scattering and randomly sampled four-phonon processes, after a fit of force constants to given forces (28 atoms, 210 three-phonon q-points): 14 min on 16 vCPUs (AMD EPYC).", "Together these used 8.0 vCPU-hours."]}}